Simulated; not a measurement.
{"formula": "RbSnSe2S", "space_group": "P-1", "property": "Mössbauer parameters", "of": {"nucleus": "119Sn"}, "method": {"name": "r²SCAN+rVV10", "program": "dft", "known_error": "In our tests its isomer shifts missed 27 measured ones by 0.12 mm/s on average, and its splittings were typically a quarter off, and too large for tin(II)."}, "notes": ["The parameters are for atoms at rest. Velocities are for the γ ray of 23.87 keV. The splitting has the sign of eQVzz, for the excited level's tabulated quadrupole moment Q of −132 mb (Stone, IAEA, INDC(NDS)-0833, 2021).", "The isomer shift is against CaSnO₃ or SnO₂, from the density at the nucleus by a straight line that is fitted to the measured shifts of 27 sites. How well it ranks similar crystals hasn't been tested.", "Spin–orbit coupling is left out, which can move the gradients at and beside Sn. In our tests it moved some heavy elements' by next to nothing, and Bi's in Bi₂Se₃ by over half.", "The remaining notes are on the crystal's structure and ground state.", "The gap in r²SCAN+rVV10 is typically 20 to 30% too narrow, by our tests."], "structure": {"cell": {"a": 6.879, "b": 6.612, "c": 8.004, "alpha": 93.5, "beta": 115.84, "gamma": 109.03}, "sites": [["Rb", "2i", 0.2483, 0.1803, 0.3806], ["Sn", "2i", 0.2216, 0.5214, 0.93], ["Se", "2i", 0.1874, 0.6366, 0.6155], ["Se", "2i", 0.3236, 0.1854, 0.9421], ["S", "2i", 0.2264, 0.6768, 0.2157]], "relaxed_in": "r²SCAN+rVV10", "starting_structure": "a calculated one from the Open Quantum Materials Database"}, "values": {"sites": {"Sn": {"isomer_shift_mm_per_s": 1.38, "quadrupole_splitting_mm_per_s": 0.55, "Vzz_1e21_V_per_m2": -6.09, "asymmetry": 0.73, "Vzz_axis": "at 16° to its shortest bond (to S)"}}}, "ground_state": {"method": "r²SCAN+rVV10", "program": "dft", "energy_above_hull_meV_per_atom": 2, "magnetic_order": "none"}, "notes_on_the_results": {"notes": ["By Löwdin's projections, Sn's valence shell holds 1.21 s and 2.03 p electrons, of which the p orbital along the axis of Vzz holds 0.68 electrons, and the two across it 0.68 each on average. These counts move charge from anions to cations, so they compare only between sites with like neighbours, and to about 0.03 electron. In our tests an imbalance of under 0.2 electron followed the gradient poorly. In a few test crystals an s electron was worth about +3.6 mm/s of shift, and a p electron −0.4."]}, "run_times": {"this_property": ["r²SCAN+rVV10 single point with electric field gradients (10 atoms, 144 k-points): 17 s on 16 vCPUs (Intel Xeon).", "r²SCAN+rVV10 single point (10 atoms, 144 k-points): 12 s on 16 vCPUs (AMD EPYC).", "Together these used 7.7 vCPU-minutes."]}}